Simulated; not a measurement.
{"formula": "KMgBO3", "space_group": "P2_13", "property": "Seebeck coefficient against doping and temperature", "of": {"carriers": "holes"}, "method": {"name": "Boltzmann equation at a constant relaxation time, on HSE06's bands with spin–orbit coupling, as our own script fitted them to its levels and r²SCAN's", "program": "The DFT code and BoltzTraP2 26.3.1", "known_error": "In our only tests with gaps over 1 eV in r²SCAN, on three oxides and TiCoSb, whose gaps reach 2.2 eV, it fell short of all 14 measured coefficients, typically by a third."}, "notes": ["BoltzTraP2 interpolated the bands from 61 k-points that symmetry leaves distinct, and misses further points near the edges by about 1 meV.", "Each mass is that of one parabolic band with as many holes and the same conductivity or Seebeck coefficient.", "While one sign of carrier conducts, the coefficient depends on how the relaxation time changes with energy, and not on its length. The second set of values has scattering in proportion to the density of states, which in doped crystals missed measurements by more, nearly always falling short, and sometimes had the wrong sign.", "Doping only moves the Fermi level in the static crystal's bands, which is crude at 10²¹ per cm³. Phonon drag and polarons are left out, and whether the crystal can be so doped or so heated isn't calculated.", "The remaining notes are on the crystal's structure and ground state.", "The gap in r²SCAN is typically 20 to 30% too narrow, by our tests."], "caution": "Some of these results are doubtful; see the notes after them.", "values": {"net_doping_per_cm3": [1e+18, 1e+19, 1e+20, 1e+21], "seebeck_coefficient_microvolt_per_K": {"300 K": [793, 595, 396, 192], "600 K": [819, 620, 421, 219], "900 K": [836, 638, 439, 238]}, "seebeck_coefficient_with_scattering_by_density_of_states_microvolt_per_K": {"300 K": [803, 604, 405, 199], "600 K": [826, 628, 429, 226], "900 K": [848, 649, 451, 250]}, "conductivity_over_relaxation_time_1e18_per_ohm_m_s": {"300 K": [0.0045, 0.045, 0.45, 4.4], "600 K": [0.0036, 0.036, 0.36, 3.4], "900 K": [0.0028, 0.028, 0.28, 2.7]}, "fermi_level_below_the_valence_band_top_eV": {"300 K": [-0.2, -0.14, -0.08, -0.01], "600 K": [-0.42, -0.3, -0.18, -0.06], "900 K": [-0.66, -0.48, -0.3, -0.11]}, "conductivity_mass_in_electron_masses": {"300 K": [6.2, 6.2, 6.3, 6.4], "600 K": [7.8, 7.9, 7.9, 8.2], "900 K": [9.9, 9.9, 9.9, 10]}, "seebeck_mass_in_electron_masses": {"300 K": [10, 10, 10, 9.0], "600 K": [6.2, 6.2, 6.2, 5.6], "900 K": [4.7, 4.7, 4.7, 4.4]}, "highest_power_factor_over_relaxation_time_1e10_W_per_m_K2_s": {"300 K": 16, "600 K": 16, "900 K": 15}, "doping_at_that_power_factor_per_cm3": {"300 K": 1e+21, "600 K": 1e+21, "900 K": 1e+21}, "seebeck_coefficient_at_that_power_factor_microvolt_per_K": {"300 K": 192, "600 K": 219, "900 K": 238}, "gap_of_these_bands_eV": 6.23}, "structure": {"cell": {"a": 6.813}, "sites": [["K", "4a", 0.1152, 0.1152, 0.1152], ["Mg", "4a", 0.3939, 0.3939, 0.3939], ["B", "4a", 0.8444, 0.8444, 0.8444], ["O", "12b", 0.0047, 0.3345, 0.7891]], "relaxed_in": "r²SCAN", "starting_structure": "a measured one from the Crystallography Open Database"}, "ground_state": {"method": "r²SCAN", "program": "dft", "energy_above_hull_meV_per_atom": 1, "magnetic_order": "none"}, "notes_on_the_results": {"notes": ["The holes are so heavy that they may hop rather than move in bands, which the calculation assumes.", "The bands are r²SCAN's, corrected by a fit to HSE06's own levels at 34 k-points. Near the edges the fit misses a point that is left out of it by about 1 meV, on average.", "The bands have a gap of 6.23 eV, against a gap of 5.13 eV in r²SCAN with spin–orbit coupling.", "Within 0.3 eV of their top, the valence bands have maxima at a point near k = (0.28, 0.18, 0.02) (one valley), at X (3 valleys, 0.03 eV lower), at R (one valley, 0.15 eV lower), at R (one valley, 0.17 eV lower) and further off at other points. Here k is in the reciprocal axes of the conventional cell. Valleys with a barrier of under 15 meV between them count as one.", "The highest power factor is sought among the dopings of 10¹⁷ to 10²¹ per cm³ that give the coefficient the carriers' own sign, and leave the Fermi level within 0.5 eV of the gap. At 300, 600 and 900 K it is still rising at one of those limits."]}, "run_times": {"this_property": ["r²SCAN+SOC single point with band energies, 6 runs (24 atoms, 32 k-points): from 8 s (bands at 4 k-points) to 45 s (bands at 56 k-points) on 16 vCPUs (AMD EPYC), summing to 1.8 min.", "Gaussian-process model of a hybrid's correction to the bands, 3 runs: 1 to 2 s each on 4 vCPUs (Intel Xeon), summing to 5 s.", "HSE06+SOC single point with band energies, 5 runs (24 atoms, 3×3×3 k-mesh, bands at 6 k-points, light settings): 88 s to 1.8 min each on 32 vCPUs (AMD EPYC), summing to 8.0 min.", "BoltzTraP2, band interpolation and Boltzmann transport (24 atoms, 36 bands, 61 irreducible k-points): 7 s on 4 vCPUs (Intel Xeon).", "BoltzTraP2, band interpolation and search for valleys (24 atoms, 36 bands, 61 irreducible k-points): 2 s on 4 vCPUs (Intel Xeon).", "Together these used 4.7 vCPU-hours."]}}